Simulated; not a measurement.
{"formula": "Ba2ZrTcO6", "space_group": "Fm-3m", "property": "Bader charges", "method": {"name": "r²SCAN, with Bader's analysis of the density", "program": "our DFT code", "known_error": "In our tests on over 100 crystals, our DFT code's and VASP's mean charges of an element differed by 0.01 e in the median, and by about 0.3 e at most, in perchlorates, where our DFT code's match a calculation with all the electrons."}, "notes": ["A Bader charge is not an oxidation state: in a salt it's usually smaller, and in an alloy it also counts how the atoms share the space.", "Our own script averages the atoms' charges, and gives any maximum of the density on a bond between two like atoms of a non-metal or metalloid to those atoms.", "The remaining notes are on the crystal's structure and ground state.", "r²SCAN can choose the wrong magnetic order, or give one to a crystal that really has none."], "caution": "The crystal's structure or ground state is in some doubt; see the notes after the results.", "values": {"mean_charges_e": {"Ba": 1.58, "Zr": 2.6, "Tc": 2.12, "O": -1.31}, "mean_basin_volumes_Å3": {"Ba": 21.6, "Zr": 9.9, "Tc": 10.4, "O": 12.7}}, "structure": {"cell": {"a": 8.237}, "sites": [["Ba", "8c", 0.25, 0.25, 0.25], ["Zr", "4a", 0, 0, 0], ["Tc", "4b", 0.5, 0.5, 0.5], ["O", "24e", 0.2545, 0, 0]], "relaxed_in": "r²SCAN", "starting_structure": "a calculated one from the Alexandria database"}, "ground_state": {"method": "r²SCAN", "program": "our DFT code", "energy_above_hull_meV_per_atom": 0, "magnetic_order": "antiferromagnetic"}, "notes_on_the_results": {"notes": ["The remaining notes are on the crystal's structure and ground state.", "Without a U, the gap in r²SCAN of a compound with moments on an open d shell can be several times too narrow."]}, "run_times": {"this_property": ["Our DFT code, r²SCAN single point with Bader charges (20 atoms, 150 k-points, spin-polarised): 25 s on 16 vCPUs (Intel Xeon)."]}}